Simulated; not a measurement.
{"formula": "RbNaScF5", "space_group": "C2/c", "property": "band gap", "method": {"name": "HSE06, without phonons or spin–orbit coupling, but for the values that name the coupling", "program": "dft"}, "notes": ["Coordinates of k are in the reciprocal axes of the conventional cell."], "values": {"band_gap_eV": 8.75, "gap_type": "indirect, but nearly direct", "valence_top_at": "zone-boundary point k = (0.5, 0.5, 0)", "conduction_bottom_at": "Γ", "least_direct_gap_eV": 8.77, "least_direct_gap_at": "Γ", "band_gap_with_spin_orbit_eV": 8.75}, "structure": {"cell": {"a": 7.056, "b": 10.36, "c": 7.885, "beta": 108.12}, "sites": [["Rb", "4e", 0, 0.334, 0.25], ["Na", "4e", 0, 0.681, 0.25], ["Sc", "4a", 0, 0, 0], ["F", "4e", 0, 0.0535, 0.25], ["F", "8f", 0.086, 0.1806, 0.5797], ["F", "8f", 0.2128, 0.4464, 0.9369]], "relaxed_in": "r²SCAN", "starting_structure": "a calculated one from the Alexandria database"}, "ground_state": {"method": "r²SCAN", "program": "dft", "energy_above_hull_meV_per_atom": 48, "band_gap_eV": 7.39, "magnetic_order": "none"}, "notes_on_the_results": {"notes": ["Spin–orbit coupling doesn't change the gap in r²SCAN on this structure, and so is taken not to change HSE06's."], "on_the_method": {"known_error": "In our tests on 19 halides to which it gave over 6 eV, HSE06 was 2 eV narrower than the measured gap on average."}}, "run_times": {"this_property": ["HSE06 single point with band energies (16 atoms, 3×3×3 k-mesh, bands at 5 k-points): 24 s on 16 vCPUs (Intel Xeon).", "r²SCAN+SOC single point with band energies (16 atoms, 45 k-points, with a search for the band edges over many further k-points): 23 s on 16 vCPUs (Intel Xeon).", "Together these used 13 vCPU-minutes.", "Of these, the runs added for a study of the band edges with spin–orbit coupling (methods run: r²SCAN+SOC) used 6.1 vCPU-minutes.", "A calculation may also rest on runs that weren't added for it."]}}